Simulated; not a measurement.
{"formula": "Li(H2Se)(SeH)", "space_group": "C2/m", "property": "band gap", "method": {"name": "HSE06, without phonons or spin–orbit coupling, but for the values that name the coupling", "program": "dft", "known_error": "In our tests on crystals other than halides to which it gave 4 to 6 eV, HSE06 missed 14 measured band gaps by 0.4 eV on average, nearly always too narrow, and 28 edges of absorption by as much, either way."}, "notes": ["Coordinates of k are in the reciprocal axes of the conventional cell."], "values": {"band_gap_eV": 4.23, "gap_type": "indirect", "valence_top_at": "zone-boundary point k = (0.5, 0.5, 0)", "conduction_bottom_at": "Γ", "least_direct_gap_eV": 4.3, "least_direct_gap_at": "Γ", "band_gap_with_spin_orbit_eV": 4.19}, "structure": {"cell": {"a": 9.843, "b": 11.05, "c": 4.474, "beta": 109.57}, "sites": [["Li", "4g", 0, 0.1377, 0], ["H", "4i", 0.2627, 0, 0.8948], ["H", "8j", 0.1169, 0.3451, 0.6082], ["Se", "4h", 0, 0.2505, 0.5], ["Se", "4i", 0.2217, 0, 0.1816]], "relaxed_in": "r²SCAN+rVV10", "starting_structure": "a calculated one, made by putting other elements into a structure from the Materials Project or the Crystallography Open Database and relaxing it with the learned potential PET-OMat"}, "ground_state": {"method": "r²SCAN+rVV10", "program": "dft", "energy_above_hull_meV_per_atom": 39, "band_gap_eV": 3.59, "magnetic_order": "none"}, "notes_on_the_results": {"notes": ["The gap with spin–orbit coupling is HSE06's, less the 0.04 eV that the coupling takes from the gap in r²SCAN on this structure.", "In r²SCAN the coupling makes the gap direct."]}, "run_times": {"this_property": ["HSE06 single point (12 atoms, 24 k-points): 12 s on 16 vCPUs (Intel Xeon).", "r²SCAN single point, 2 runs (12 atoms): 8 s (45 k-points) and 15 s (200 k-points) on 4 vCPUs (Intel Xeon).", "r²SCAN single point with band energies (12 atoms, 45 k-points, bands at 85 k-points): 8 s on 16 vCPUs (Intel Xeon).", "r²SCAN single point with band energies (12 atoms, 45 k-points, bands at 12 k-points): 14 s on 4 vCPUs (Intel Xeon).", "r²SCAN+SOC single point with band energies (12 atoms, 45 k-points, with a search for the band edges over many further k-points): 7 s on 16 vCPUs (Intel Xeon).", "Together these used 9.7 vCPU-minutes.", "Of these, the runs added for a study of the band edges with spin–orbit coupling (methods run: r²SCAN, r²SCAN+SOC) used 6.5 vCPU-minutes.", "A calculation may also rest on runs that weren't added for it."]}}